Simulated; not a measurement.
{"formula": "CaCo2(P2O7)2", "space_group": "P1", "property": "band gap and magnetic moments under pressure", "method": {"name": "r²SCAN+U (U = 2.3 eV on Co), from cells of slightly less and more volume with the shape and atoms relaxed, at 0 K", "program": "dft", "known_error": "In our tests of r²SCAN on nine mostly stiff crystals without moments, the gap's dE/d ln V was on average 1.0 eV from the measured one and its dE/dP 7 meV per GPa, though a soft crystal's error per GPa can be many times that, and those tests say nothing of a magnet's slopes."}, "notes": ["The remaining notes are on the crystal's structure and ground state.", "In our tests on oxides, the gap in r²SCAN with a U missed measured ones by 0.5 eV on average, and was about as often too wide as too narrow.", "r²SCAN+U can choose the wrong magnetic order, or give one to a crystal that really has none."], "structure": {"cell": {"a": 6.343, "b": 6.25, "c": 6.965, "alpha": 65.37, "beta": 86.14, "gamma": 81.7}, "sites": [["Ca", "1a", -0.0024, 0.0051, -0.005], ["Co", "1a", 0.1528, 0.2802, 0.3055], ["Co", "1a", 0.4518, 0.4329, 0.876], ["P", "1a", 0.2063, 0.6966, 0.4379], ["P", "1a", 0.4184, 0.0103, 0.7303], ["P", "1a", 0.6737, 0.1429, 0.3217], ["P", "1a", 0.9377, 0.563, 0.837], ["O", "1a", 0.0106, 0.6703, 0.597], ["O", "1a", 0.1343, 0.3934, 0.9643], ["O", "1a", 0.1513, 0.597, 0.2827], ["O", "1a", 0.2066, 0.1391, 0.6197], ["O", "1a", 0.201, 0.9625, 0.3012], ["O", "1a", 0.3975, 0.7501, 0.8667], ["O", "1a", 0.406, 0.5758, 0.5629], ["O", "1a", 0.4729, 0.3049, 0.2033], ["O", "1a", 0.4756, 0.1245, 0.8719], ["O", "1a", 0.5978, 0.02, 0.5626], ["O", "1a", 0.7491, 0.9543, 0.2473], ["O", "1a", 0.773, 0.4013, 0.8526], ["O", "1a", 0.8493, 0.2846, 0.3255], ["O", "1a", 0.866, 0.7602, 0.8999]], "relaxed_in": "r²SCAN+U (U = 2.3 eV on Co)", "starting_structure": "a calculated one from the Alexandria database"}, "values": {"gap_slope_with_pressure_meV_per_GPa": 32.0, "gap_slope_with_log_volume_eV": -2.56, "least_direct_gap_slope_with_log_volume_eV": -2.56, "log_moment_slope_with_log_volume": -0.02, "hydrostatic_bulk_modulus_GPa": 80.1}, "ground_state": {"method": "r²SCAN+U", "program": "dft", "energy_above_hull_meV_per_atom": 49, "band_gap_eV": 1.23, "magnetic_order": "antiferromagnetic", "kind_of_order_is_decided_in_this_method": false}, "notes_on_the_results": {"notes": ["With 2% less and more volume (steps of 0.02 in ln V), and the shape and atoms relaxed, in the same magnetic order, the pressure changes by +1.68 and −1.52 GPa, which is a bulk modulus of 80.1 GPa. Each 1% of volume changes a by 0.29%, b by 0.25% and c by 0.46%, and the angles too.", "The r²SCAN+U gap changes by +51 meV when squeezed and by −52 meV when stretched, so dE/d ln V is −2.56 eV and dE/dP is 32.0 meV per GPa.", "The gap stays direct, so the least direct gap has nearly the same slope.", "The integral of the spin density's size, which is 0.37 μB per atom, changes by +0.03% when squeezed and by −0.03% when stretched, so d ln m/d ln V is −0.02."]}, "run_times": {"this_property": ["r²SCAN+U relaxation in a fixed cell, 9 runs (42 atoms, 90 k-points, spin-polarised): from 5.8 min (5 steps) to 9.9 min (7 steps) on 16 vCPUs (Intel Xeon), summing to 67 min.", "r²SCAN+U single point with band energies, 3 runs (42 atoms, 90 k-points, spin-polarised): from 3.1 min (bands at 50 k-points) to 6.1 min (bands at 47 k-points) on 16 vCPUs (Intel Xeon), summing to 13 min.", "Together these used 21 vCPU-hours."]}}